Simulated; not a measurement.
{"formula": "Sc3HfFe8", "space_group": "R3m", "property": "relaxed structure and formation energy", "method": {"name": "r²SCAN", "program": "dft", "known_error": "On magnetic metals in our tests, it missed measured formation enthalpies by 0.08 eV per atom and volumes by 2% on average. Its competing phases and elements may have used any of our builds. Put on one zero, their energies agreed within 0.13 meV per atom in nine of ten, but about one magnetic run in fifty ended in another state."}, "notes": ["A learned potential took the relaxation's first steps, and DFT finished it. No distortion of lower symmetry was looked for, except any that an order of spins or orbitals brings, so the crystal may be unstable against one.", "The values with spin–orbit coupling rest on a further run, with no atom moved and the spins started along c. All the others leave it out.", "The hull is built from a list of measured and predicted phases of these elements, in the same method. Most of those were relaxed by a learned potential and then loosely by DFT, which in a few left the potential's cell as it was.", "In our tests the cohesive energies of 22 transition metals missed by 0.4 eV per atom on average, and a compound carries its elements' errors in proportion.", "The states at the Fermi level are averaged over about 0.1 eV.", "A label such as Sc1 counts that element's sites, in the structure's order.", "The formation energy is relative to hcp Sc (ferromagnetic in r²SCAN, unlike the real metal; the moments lower that metal by about 40 meV per Sc atom), hcp Hf and ferromagnetic bcc Fe.", "Our list of phases has no other structure of this formula, so none was compared.", "r²SCAN puts the magnetic metals Cr, Fe and Co too low in energy beside many of their compounds, so one that has been made can seem unstable, most of all where that element is among its competing phases. In our tests, the formation energies of CoSb, Co₂P, Zr₂Co, HfCo₂, FeGe, FeSi and Cr₃Si lay about 0.1 to 0.2 eV per atom above measured ones, but those of Pt's alloys with Cr or Fe (CrPt₃, FePt, FePt₃ and Fe₃Pt) lay about as far below.", "r²SCAN can give a metal moments that are too large, or that the real one lacks, and can choose the wrong order."], "values": {"formation_energy_eV_per_atom": -0.199, "energy_above_hull_meV_per_atom": 0, "cohesive_energy_eV_per_atom": 4.85, "band_gap_eV": 0.0, "states_at_fermi_level_per_eV_per_atom": 0.28, "unenhanced_sommerfeld_coefficient_mJ_per_K2_per_mol_of_atoms": 0.66, "density_g_per_cm3": 7.25, "volume_Å3_per_atom": 14.5, "magnetic_order": "ferrimagnetic", "kind_of_order_is_decided_in_this_method": true, "net_moment_μB_per_formula_unit": 13.68, "formation_energy_with_spin_orbit_eV_per_atom": -0.2, "band_gap_with_spin_orbit_eV": 0.0, "states_at_fermi_level_with_spin_orbit_per_eV_per_atom": 0.29, "dimensions_of_bonding": 3, "is_polar": true, "nearest_neighbours_Å": {"Fe–Fe": 2.48, "Hf–Fe": 2.9, "Sc–Fe": 2.9}, "neighbours": {"Sc1": "12 Fe (6 at 2.90 and 6 at 2.92 Å), 1 Sc at 3.03 Å and 3 Hf at 3.05 Å", "Sc2": "12 Fe (9 at 2.92 and 3 at 2.93 Å) and 4 Sc (1 at 3.03 and 3 at 3.04 Å)", "Sc3": "12 Fe (6 at 2.91 and 6 at 2.93 Å), 3 Sc at 3.04 Å and 1 Hf at 3.06 Å", "Hf": "12 Fe (3 at 2.90, 6 at 2.91 and 3 at 2.92 Å) and 4 Sc (3 at 3.05 and 1 at 3.06 Å)", "Fe1": "6 Fe at 2.48 Å, 3 Hf at 2.92 Å and 3 Sc at 2.92 Å [icosahedron]", "Fe2": "6 Fe (3 at 2.49 and 3 at 2.50 Å) and 6 Sc (3 at 2.91 and 3 at 2.92 Å) [icosahedron]", "Fe3": "6 Fe (3 at 2.48 and 3 at 2.49 Å), 2 Hf at 2.91 Å and 4 Sc (1 at 2.92 and 3 at 2.93 Å) [icosahedron]", "Fe4": "6 Fe (3 at 2.48, 2 at 2.49 and 1 at 2.50 Å), 5 Sc (2 at 2.90, 1 at 2.91 and 2 at 2.92 Å) and 1 Hf at 2.90 Å [icosahedron]"}, "lowest_mixture_of_other_formulas": [{"formula": "ScFe2", "space_group": "Fd-3m", "share_of_atoms": 0.5, "formation_energy_eV_per_atom": -0.164, "structure_is_from": "the Materials Project"}, {"formula": "ScHfFe4", "space_group": "F-43m", "share_of_atoms": 0.5, "formation_energy_eV_per_atom": -0.223, "structure_is_by_analogy": true}], "energy_above_that_mixture_meV_per_atom": -5}, "structure": {"cell": {"a": 4.974, "c": 24.364}, "sites": [["Sc", "3a", 0, 0, 0], ["Sc", "3a", 0, 0, 0.1244], ["Sc", "3a", 0, 0, 0.4985], ["Hf", "3a", 0, 0, 0.6241], ["Fe", "3a", 0, 0, 0.3118], ["Fe", "3a", 0, 0, 0.8117], ["Fe", "9b", 0.1661, 0.8339, 0.8956], ["Fe", "9b", 0.1671, 0.8329, 0.3945]], "relaxed_in": "r²SCAN", "before_relaxation": {"source": "a calculated one from the Alexandria database", "space_group": "R3m", "cell": {"a": 4.932, "c": 24.092}, "sites": [["Sc", "3a", 0, 0, 0], ["Sc", "3a", 0, 0, 0.1243], ["Sc", "3a", 0, 0, 0.4982], ["Hf", "3a", 0, 0, 0.6238], ["Fe", "3a", 0, 0, 0.3116], ["Fe", "3a", 0, 0, 0.8115], ["Fe", "9b", 0.1662, 0.8338, 0.8954], ["Fe", "9b", 0.1672, 0.8328, 0.3944]]}}, "notes_on_the_results": {"notes": ["The relaxed crystal is itself among the listed phases, one from Alexandria."]}, "run_times": {"relaxation_and_ground_state": ["The learned potential PET-OMat, first guess at the structure, which DFT may not use (12 atoms): 8 s on 4 vCPUs (AMD EPYC).", "r²SCAN single point, 2 runs (12 atoms, spin-polarised): 40 s (64 k-points) and 96 s (256 k-points, light settings) on 4 vCPUs (AMD EPYC).", "r²SCAN relaxation, 6 runs (spin-polarised): from 25 s to 58 s (both of those: 12 atoms, 256 k-points, 6 steps) on 16 vCPUs (AMD EPYC), summing to 3.8 min.", "r²SCAN single point, 9 runs (12 atoms, 256 k-points, light settings): from 17 s to 52 s (spin-polarised) on 4 vCPUs (AMD EPYC), summing to 4.0 min.", "r²SCAN single point, 14 runs (spin-polarised): from 21 s (12 atoms, 500 k-points) to 3.5 min (24 atoms, 128 k-points, light settings) on 16 vCPUs, summing to 13 min.", "r²SCAN single point with band energies (12 atoms, 500 k-points, bands at 150 k-points, spin-polarised): 39 s on 16 vCPUs (AMD EPYC).", "r²SCAN single point with density of states (12 atoms, 108 k-points, 864-point k-mesh for the density of states, spin-polarised): 23 s on 16 vCPUs (AMD EPYC).", "r²SCAN+SOC single point with density of states (12 atoms, 108 k-points, 864-point k-mesh for the density of states): 51 s on 16 vCPUs (AMD EPYC).", "Together these used 5.3 vCPU-hours."]}}